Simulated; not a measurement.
{"formula": "Sr2CuO3", "space_group": "Immm", "property": "surface energy and band edges", "of": {"face": "(1 1 0)", "terminations": ["Sr2CuO2, with O at 1.31 Å beneath it as cut", "O, with Sr2CuO2 at 1.31 Å beneath it as cut"]}, "method": {"name": "r²SCAN on a slab", "program": "dft"}, "notes": ["The cut breaks 18.1 Sr–O (2.56 to 2.63 Å) and 3.0 Cu–O (1.96 Å) bonds per nm², for the two new faces together.", "The slab's two sides differ, so its energy and stress are their means, and any pair of numbers is in the order of the terminations.", "The slab is bare and stoichiometric. A learned potential (PET-OMat) chose its cut.", "The remaining notes are on the crystal's structure and ground state.", "r²SCAN can choose the wrong magnetic order, or give one to a crystal that really has none."], "caution": "Some of these results are doubtful; see the notes after them.", "structure": {"cell": {"a": 3.51, "b": 3.915, "c": 12.639}, "sites": [["Sr", "4i", 0, 0, 0.3528], ["Cu", "2a", 0, 0, 0], ["O", "2d", 0.5, 0, 0.5], ["O", "4i", 0, 0, 0.1544]], "relaxed_in": "r²SCAN", "starting_structure": "a measured one from the Crystallography Open Database", "slab": {"atoms": 36, "thickness_A": 15.7, "surface_cell": {"a": 5.26, "b": 6.84, "gamma": 112.6}}}, "values": {"mean_surface_energy_J_per_m2": null, "ionisation_energy_eV": null, "electron_affinity_eV": null}, "ground_state": {"method": "r²SCAN", "program": "dft", "energy_above_hull_meV_per_atom": 0, "magnetic_order": "antiferromagnetic"}, "notes_on_the_results": {"notes": ["As cut, the slab has an electric field inside, from a polar cut or from charge that passes between its sides, and it wasn't relaxed. Another termination of this face needn't have one. Such a field tilts a slab's levels, and makes its energy depend on its thickness. So its figures are unreliable, and none is given as a value.", "The remaining notes are on the crystal's structure and ground state.", "Without a U, the gap in r²SCAN of a compound with moments on an open d shell can be several times too narrow."], "on_the_method": {"known_error": "None applies, since it gives no value."}}, "run_times": {"this_property": ["The learned potential PET-OMat, first guess at the structure, which DFT may not use (12 atoms): 8 s on 4 vCPUs (Intel Xeon).", "The learned potential PET-OMat, screening and relaxations of candidate slabs, 3 runs (at most 96 atoms): from 46 s (1 face) to 2.3 min (12 faces) on 16 vCPUs, summing to 3.9 min.", "r²SCAN relaxation in a fixed cell, 8 runs (spin-polarised, cell with vacuum): from 40 s (24 atoms, 16 k-points, 3 steps) to 96 min (72 atoms, 12 k-points, 10 steps) on 16 vCPUs, summing to 3.5 h.", "r²SCAN single point, 10 runs (spin-polarised): from 19 s (24 atoms, 16 k-points, cell with vacuum) to 5.1 min (24 atoms, 624 k-points) on 16 vCPUs (AMD EPYC), summing to 17 min.", "r²SCAN single point, 4 runs (spin-polarised): from 15 s (12 atoms, 4×4×4 k-mesh) to 28 s (24 atoms, 9 k-points, cell with vacuum) on 4 vCPUs (AMD EPYC), summing to 81 s.", "r²SCAN single point (72 atoms, 48 k-points, spin-polarised, cell with vacuum): 19 min on 32 vCPUs (AMD EPYC).", "r²SCAN single point with band energies, 2 runs (spin-polarised, cell with vacuum): 64 s (36 atoms, 16 k-points, bands at 38 k-points) and 3.6 min (72 atoms, 9 k-points, bands at 20 k-points) on 16 vCPUs (AMD EPYC).", "r²SCAN single point with band energies (12 atoms, 36 k-points, bands at 1 k-point, spin-polarised): 12 s on 4 vCPUs (AMD EPYC).", "HSE06 single point with band energies (12 atoms, 36 k-points, bands at 7 k-points, spin-polarised): 2.1 min on 16 vCPUs (AMD EPYC).", "HSE06 single point, 3 runs (spin-polarised, cell with vacuum): from 7.7 min (24 atoms, 9 k-points) to 2.8 h (48 atoms, 6 k-points) on 16 vCPUs (AMD EPYC), summing to 3.3 h.", "Together these used 127 vCPU-hours.", "These runs were for 4 cuts of its faces together."]}}